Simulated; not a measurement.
{"formula": "PbAlO(BO3)", "space_group": "Pnma", "property": "the elastic constants, and the bulk, shear and Young's moduli", "method": {"name": "small strains, starting from the crystal as relaxed in r²SCAN", "program": "our DFT code", "run_in": "r²SCAN", "as_run": ["Our DFT code strained the relaxed crystal, in r²SCAN."], "by_quantity": ["bulk modulus: r²SCAN, Hill's mean"], "in_general": "The cell is strained slightly along each independent direction, its atoms are relaxed, and the elastic constants are read from the stresses, in the ground state's own method and magnetic order. The moduli are Hill's means for a dense polycrystal at 0 K. They say how a perfect crystal gives at first, and nothing of when it yields or breaks. Our DFT code, VASP or ABINIT gives the forces and stresses, and our own scripts fit the constants to them. Outside our DFT code they also relax the atoms, and they correct VASP's stress for its cutoff."}, "notes": ["Our DFT code strained the relaxed crystal, in r²SCAN."], "caution": "Some of these results are doubtful; see the notes after them.", "structure": {"cell": {"a": 7.026, "b": 5.747, "c": 8.044}, "sites": [["Pb", "4c", 0.0688, 0.25, 0.362], ["Al", "4a", 0, 0, 0], ["B", "4c", 0.271, 0.25, 0.7571], ["O", "4c", 0.1642, 0.25, 0.9005], ["O", "4c", 0.4022, 0.25, 0.3888], ["O", "8d", 0.1729, 0.5437, 0.1842]], "relaxed_in": "r²SCAN", "starting_structure": "a measured one from the Crystallography Open Database"}, "values": {"bulk_modulus_in_GPa": 87, "shear_modulus_in_GPa": 53, "Young's_modulus_in_GPa": 133}, "notes_on_the_results": {"notes": ["Elastic constants in GPa (atoms relaxed under strains of about 1%, x along a and y in the plane of a and b): C₁₁ = 87.7, C₁₂ = 38.0, C₁₃ = 84.5, C₂₂ = 242, C₂₃ = 70.9, C₃₃ = 151, C₄₄ = 92.2, C₅₅ = 78.5, C₆₆ = 61.6.", "A polycrystal, by Hill's mean: bulk modulus 87.1 GPa, shear modulus 53.4 GPa, Young's modulus 133 GPa, Poisson's ratio 0.25. The crystal is so anisotropic that the mean is only a rough guide, since Reuss's and Voigt's bounds put the shear modulus between 41.2 and 65.6 GPa."]}, "run_times": {"this_calculation": ["Our DFT code, r²SCAN relaxation in a fixed cell for the elastic constants, 4 runs (28 atoms, 72 k-points): from 13 s to 52 s (both of those: 5 steps) on 16 vCPUs, summing to 95 s.", "Our DFT code, r²SCAN relaxation in a fixed cell for the elastic constants, 3 runs (28 atoms, 72 k-points, 5 steps): 4 s each on one H100 GPU, summing to 11 s.", "Together these used 25 vCPU-minutes and 11 s of an H100."]}}